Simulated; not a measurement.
{"formula": "IrP2O7", "space_group": "P-1", "property": "lattice thermal conductivity", "of": {"temperature_K": 300}, "method": {"name": "the phonons' Boltzmann equation with three-phonon, four-phonon and isotope scattering but none by spins, and wave-like tunnelling between branches, on forces from r²SCAN", "program": "The DFT code, phono3py 4.13 and FourPhonon 1.3, with our own scripts for the force constants", "known_error": "In our test of r²SCAN near 300 K on 44 crystals that are bonded in three dimensions, it lay typically 13% above single crystals' measured values and 50% above polycrystals', and one in ten was off by a factor of 2. None of those was a metal or a magnet, or held hydrogen."}, "notes": ["The crystal is taken as perfectly ordered, and any mixing of its elements on one kind of site, as in a solid solution, would usually lower the conductivity, and greatly if their masses differ widely.", "The conductivity is a mean over directions, for the perfect lattice as it is at 0 K, whether or not that survives to this temperature.", "The force constants were fitted to the forces in 70 randomly displaced supercells, with Born charges found by perturbation theory with PBEsol+U, on the crystal as relaxed in that, with a U of 2.5 eV on Ir.", "The forces are those of the antiferromagnetic state that was calculated, at 0 K. Heat that the spins carry is left out, and so is their scattering of phonons. That scattering would lower the lattice's part, above all where the spins are disordered. In our test at 300 K, MnF₂, MnO and MnTe, and NiO and Fe₂O₃ with a U, came out at 0.7 to 1.4 times their measured conductivities, but Cr₂O₃ at 3.4 times.", "The strongest bonds set the cubic forces' share, which says little of a loosely held atom.", "The carriers' medians are weighted by the heat that each mode carries, and that of the free path needn't be the product of the other two. These medians follow whichever modes still carry the heat, so more scattering can raise them.", "Branches are counted from the lowest at each wavevector.", "The phonons' mesh has 315 wavevectors, and a listed mode's share of the heat is that of all its equivalent wavevectors together. The modes nearest Γ also stand for the longer waves that the mesh misses, so their shares, and those of the lowest frequencies, depend on the mesh. The four-phonon rates are sampled at random, so the lifetime and share of a mode that is scattered mostly that way can be far off.", "Tunnelling between branches is in the conductivity, and is left out of the shares of the heat and of the medians.", "An element's sites are numbered in the order in which the structure lists them.", "The heat capacity and the diffusivity too are the vibrations' alone.", "Wavevectors q are in the reciprocal axes of the conventional cell.", "The values leave out spin–orbit coupling.", "The remaining notes are on the crystal's structure and ground state.", "The magnetic orders were compared without spin–orbit coupling, which is strong on Ir, and can change which is lowest.", "r²SCAN can choose the wrong magnetic order, or give one to a crystal that really has none."], "caution": "The crystal's structure or ground state is in some doubt; see the notes after the results.", "structure": {"cell": {"a": 4.772, "b": 6.853, "c": 8.067, "alpha": 91.36, "beta": 92.03, "gamma": 106.79}, "sites": [["Ir", "1a", 0, 0, 0], ["Ir", "1h", 0.5, 0.5, 0.5], ["P", "2i", 0.0327, 0.6398, 0.2632], ["P", "2i", 0.3871, 0.7545, 0.8085], ["O", "2i", 0.1389, 0.827, 0.1631], ["O", "2i", 0.1263, 0.327, 0.5817], ["O", "2i", 0.1866, 0.5327, 0.8535], ["O", "2i", 0.2086, 0.9063, 0.822], ["O", "2i", 0.2956, 0.561, 0.3021], ["O", "2i", 0.3621, 0.2166, 0.0613], ["O", "2i", 0.4686, 0.7489, 0.6286]], "relaxed_in": "r²SCAN", "starting_structure": "a guess, made by putting other elements into another crystal's structure, and relaxing or resizing it with learned potentials"}, "values": {"conductivity_W_per_m_K": 7.2, "conductivity_by_axis_W_per_m_K": {"a": 8.2, "b": 7.5, "c": 6.9}, "principal_conductivities_W_per_m_K": [5.1, 7.4, 9.2], "isotopically_pure_conductivity_W_per_m_K": 7.3, "conductivity_in_100_nm_grains_W_per_m_K": 4.6, "conductivity_by_axis_within_one_100_nm_grain_W_per_m_K": {"a": 5.5, "b": 4.3, "c": 4.2}, "frequency_below_which_heat_is_carried_in_100_nm_grains_cm-1": {"50%": 76, "90%": 193}, "percent_of_heat_by_the_lowest_three_branches_in_100_nm_grains": 58, "lattice_thermal_diffusivity_mm2_per_s": 3.5, "isochoric_heat_capacity_MJ_per_m3_K": 2.06, "heat_carriers": {"median_free_path_nm": 56, "median_speed_km_per_s": 3.2, "median_lifetime_ps": 14, "percent_of_heat_capacity_that_carries_half_the_heat": 0.89}, "frequency_below_which_heat_is_carried_cm-1": {"50%": 57, "90%": 160}, "percent_of_heat_by_frequency_cm-1": {"0 to 50": 41, "50 to 75": 24, "75 to 100": 10, "100 to 125": 7, "125 to 150": 6, "150 to 175": 4, "175 to 200": 2, "200 to 225": 1, "over 225": 5}, "percent_of_heat_by_branch": {"1": 24, "2": 25, "3": 23, "4": 4, "5": 3, "6": 3, "7 to 60": 17}, "modes_that_carry_the_most_heat": [{"branch": 3, "at": "q = (0, 1/7, 0)", "equivalent_wavevectors": 2, "frequency_cm-1": 36, "speed_km_per_s": 5.5, "lifetime_ps": 84, "percent_of_heat": 6.3}, {"branch": 3, "at": "q = (0, 0, 1/5)", "equivalent_wavevectors": 2, "frequency_cm-1": 41, "speed_km_per_s": 5.2, "lifetime_ps": 34, "percent_of_heat": 2.8}, {"branch": 2, "at": "q = (0, 1/7, 0)", "equivalent_wavevectors": 2, "frequency_cm-1": 29, "speed_km_per_s": 4.6, "lifetime_ps": 52, "percent_of_heat": 2.7}, {"branch": 3, "at": "q = (1/9, −1/7, 0)", "equivalent_wavevectors": 2, "frequency_cm-1": 55, "speed_km_per_s": 5.7, "lifetime_ps": 22, "percent_of_heat": 2.0}, {"branch": 2, "at": "q = (1/9, 0, 0)", "equivalent_wavevectors": 2, "frequency_cm-1": 27, "speed_km_per_s": 4.2, "lifetime_ps": 37, "percent_of_heat": 1.8}, {"branch": 2, "at": "q = (0, 0, 1/5)", "equivalent_wavevectors": 2, "frequency_cm-1": 36, "speed_km_per_s": 4.5, "lifetime_ps": 27, "percent_of_heat": 1.7}, {"branch": 3, "at": "q = (0, 1/7, −1/5)", "equivalent_wavevectors": 2, "frequency_cm-1": 60, "speed_km_per_s": 5.2, "lifetime_ps": 23, "percent_of_heat": 1.5}, {"branch": 2, "at": "q = (1/9, −1/7, 0)", "equivalent_wavevectors": 2, "frequency_cm-1": 41, "speed_km_per_s": 4.3, "lifetime_ps": 28, "percent_of_heat": 1.4}], "heat_capacity_weighted_anharmonic_linewidth_percent_of_frequency": 1.4, "cubic_forces_at_classical_thermal_displacements_percent_of_harmonic": 13, "four_phonon_percent_of_heat_carrying_phonons_scattering": 19, "tunnelling_percent_of_conductivity": 4}, "ground_state": {"method": "r²SCAN", "program": "dft", "energy_above_hull_meV_per_atom": 0, "magnetic_order": "antiferromagnetic"}, "notes_on_the_results": {"notes": ["The direction of the lowest principal value lies 41° from the normal to a and c.", "The conductivity would be 31% higher without four-phonon scattering, and 2% lower in the relaxation-time approximation.", "Our own correction for the longest sound waves, which phono3py's mesh samples poorly, gives 15% of the conductivity.", "The grains' walls are taken to scatter every phonon. The conductivity in grains includes 0.26 W/(m K) of tunnelling, which was calculated again with the walls' scattering added to the modes' widths. The values by axis within one grain include tunnelling.", "Tunnelling isn't calculated again for the mean values without four-phonon scattering and with one isotope of each element, but is held at 0.26 W/(m K).", "By the fitted force constants, the lowest optical mode at Γ is 83 cm⁻¹, with 86% of its kinetic energy on O (23% on O2 and 19% on O5) and 14% on P; and the lowest mode of the waves that double the cell, at q = (0, 1/2, 1/2), is 40 cm⁻¹, with 62% of its kinetic energy on Ir (38% on Ir2 and 24% on Ir1) and 29% on O. A mode can be low because its atoms are heavy, so these shares needn't show which atom is held most loosely.", "A separate calculation of its harmonic spectrum, by frozen waves, found no imaginary mode at its own wavevectors.", "The remaining notes are on the crystal's structure and ground state.", "Without a U, the gap in r²SCAN of a compound with moments on an open d shell can be several times too narrow."]}, "run_times": {"this_property": ["Drawing of randomly displaced supercells: 5 s on 4 vCPUs (AMD EPYC).", "r²SCAN single point, 74 runs (spin-polarised): from 26 s (120 atoms, 6 k-points) to 5.6 min (200 atoms, 9 k-points) on 16 vCPUs, summing to 2.0 h.", "PBEsol+U single point, 4 runs (40 atoms, spin-polarised): from 12 s (24 k-points) to 47 s (90 k-points) on 16 vCPUs (AMD EPYC), summing to 1.9 min.", "PBEsol+U search for the lowest filling of the orbitals (40 atoms, 8 k-points, spin-polarised, light settings): 2.1 min on 4 vCPUs (AMD EPYC).", "PBEsol+U relaxation (40 atoms, 45 k-points, spin-polarised, 7 steps): 35 s on 16 vCPUs (AMD EPYC).", "PBEsol+U single point with band energies, 2 runs (40 atoms, 90 k-points, spin-polarised): 55 s (bands at 76 k-points) and 1.7 min (bands at 156 k-points) on 16 vCPUs (AMD EPYC).", "PBEsol+U DFPT permittivity and Born charges with their ground state (40 atoms, 48 k-points, further k-points of its own for the field's response, spin-polarised): 3.1 min on 16 vCPUs (AMD EPYC).", "phono3py and FourPhonon, phonon Boltzmann transport with three-phonon scattering and randomly sampled four-phonon processes, after a fit of force constants to given forces (20 atoms, 315 three-phonon q-points): 17 min on 16 vCPUs (AMD EPYC).", "Together these used 39 vCPU-hours."]}}